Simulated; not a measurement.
{"formula": "Cs2KTlAs2", "space_group": "Ibam", "property": "electric field gradients and quadrupole couplings", "method": {"name": "r²SCAN+rVV10", "program": "dft", "known_error": "In our tests on 74 crystals, 83 quadrupole couplings of various elements lay typically 10% from the measured ones, and within 25% four times in five, though small ones can be far off."}, "notes": ["The gradients are for atoms at rest. Vzz is the tensor's principal value of largest size. A coupling is the size of eQVzz/h, for the isotope's tabulated quadrupole moment Q (Stone, IAEA, INDC(NDS)-0833, 2021).", "Spin–orbit coupling is left out, which can move the gradients at and beside Tl. In our tests it moved some heavy elements' by next to nothing, and Bi's in Bi₂Se₃ by over half.", "We haven't compared a gradient at Tl with measurement, so the known error doesn't cover it.", "The remaining notes are on the crystal's structure and ground state.", "Without spin–orbit coupling, a narrow gap in r²SCAN+rVV10 of a compound of Sb, Te, Hg or Tl can be too wide as well as too narrow."], "caution": "Some of these results are doubtful; see the notes after them.", "structure": {"cell": {"a": 7.551, "b": 16.132, "c": 7.224}, "sites": [["Cs", "8j", 0.2489, 0.3261, 0], ["K", "4a", 0, 0, 0.25], ["Tl", "4b", 0.5, 0, 0.25], ["As", "8j", 0.1993, 0.5956, 0]], "relaxed_in": "r²SCAN+rVV10", "starting_structure": "a calculated one from the Open Quantum Materials Database"}, "values": {"sites": {"Cs": {"Vzz_1e21_V_per_m2": -8.17, "asymmetry": 0.36, "isotope": "133Cs", "quadrupole_coupling_size_MHz": 0.678, "highest_NQR_line_MHz": 0.143}, "K": {"Vzz_1e21_V_per_m2": 2.38, "asymmetry": 0.98, "isotope": "39K", "quadrupole_coupling_size_MHz": 3.46, "highest_NQR_line_MHz": 1.99}, "Tl": {"Vzz_1e21_V_per_m2": -1.47, "asymmetry": 0.2}, "As": {"Vzz_1e21_V_per_m2": -21.5, "asymmetry": 0.1, "Vzz_axis": "at 88° to its shortest bond (to Tl)", "isotope": "75As", "quadrupole_coupling_size_MHz": 162, "highest_NQR_line_MHz": 80.9}}}, "ground_state": {"method": "r²SCAN+rVV10", "program": "dft", "energy_above_hull_meV_per_atom": 0, "magnetic_order": "none"}, "notes_on_the_results": {"notes": ["Among the atoms of As, Vzz lies along 2 different directions.", "By Löwdin's projections, As's p orbital along the axis of Vzz holds 1.56 electrons, and the two across it 1.19 each on average. These counts move charge from anions to cations, so they compare only between sites with like neighbours, and to about 0.03 electron. In our tests such counts followed large changes of a gradient, but not always those of about 10%.", "Where the asymmetry is near 1, Vzz's sign and axis say little."]}, "run_times": {"this_property": ["r²SCAN+rVV10 single point with electric field gradients (12 atoms, 96 k-points): 30 s on 4 vCPUs (Intel Xeon).", "r²SCAN+rVV10 single point (12 atoms, 96 k-points): 42 s on 4 vCPUs (Intel Xeon).", "Together these used 4.8 vCPU-minutes."]}}